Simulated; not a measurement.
{"formula": "MgNi2IrC", "space_group": "P4/mmm", "property": "orbital make-up of the electronic states", "method": {"name": "r²SCAN, with Löwdin's projections of the states", "program": "our DFT code", "known_error": "In our tests on 61 crystals, our DFT code and VASP agreed within 0.05 eV on a centre and 1 point on a share nine times in ten, but another choice of orbitals often changes a share by 10 to 60% of itself, and typically moves a centre by 0.1 eV, or by 0.3 for an early metal's d and 0.7 for a metal's p."}, "notes": ["Our DFT code projects the states on free atoms' orbitals, made orthogonal by Löwdin's method, and our own script averages over energy, so counts and shares are approximate.", "A shell's centre is the mean energy of the middle 80% of its filled states, over all its element's atoms, and its marks are the means around their 10% and 90% points. Its count includes its share of the bonds, so a formally empty shell has one too.", "Energies are from the Fermi level, and states are counted down to −12 eV, or −17 for C 2p. A shell may have gaps between its marks, so its centre is a mean and needn't be a level. Weight in a distant band can pull a mark far out, and the centre too.", "Densities of states are of both spins, and are converged to about 5%, except beside narrow peaks and in dips. Those at the Fermi level are averaged over about 0.1 eV, so beside a steep edge they take in its tail.", "The rest of the states lies in shells that aren't named, such as most elements' outer s, or in no orbital, as between the atoms. Most metals' empty p shells aren't projected on, so their neighbours' counts and shares take in part of that weight.", "These states are calculated without spin–orbit coupling, which would split Ir 5d."], "caution": "The crystal's structure or ground state is in some doubt; see the notes after the results.", "structure": {"cell": {"a": 3.864, "c": 3.956}, "sites": [["Mg", "1a", 0, 0, 0], ["Ni", "2e", 0, 0.5, 0.5], ["Ir", "1c", 0.5, 0.5, 0], ["C", "1d", 0.5, 0.5, 0.5]], "relaxed_in": "r²SCAN", "starting_structure": "a calculated one from the Alexandria database"}, "values": {"filled_shells": {"Ni 3d": {"electrons_per_atom": 8.8, "centre_eV": -2.18, "lower_mark_eV": -4.3, "upper_mark_eV": -0.9}, "Ir 5d": {"electrons_per_atom": 7.9, "centre_eV": -3.62, "lower_mark_eV": -6.7, "upper_mark_eV": -1.3}, "C 2p": {"electrons_per_atom": 3.5, "centre_eV": -6.29, "lower_mark_eV": -8.2, "upper_mark_eV": -2.8}}, "states_at_the_fermi_level_per_eV_per_atom": 0.32, "mean_states_per_eV_per_atom_in_ranges_from_the_fermi_level": {"−1.5 to 0 eV": 0.93, "−0.3 to 0 eV": 0.34, "0 to 0.3 eV": 0.37, "0 to 1.5 eV": 0.4}, "shares_at_the_fermi_level_percent": {"Ni 3d": 52, "Ir 5d": 21, "C 2p": 13, "the rest": 15}, "states_at_the_fermi_level_per_eV_per_atom_of_its_element": {"Ni 3d": 0.41, "Ir 5d": 0.33, "C 2p": 0.2}}, "ground_state": {"method": "r²SCAN", "program": "our DFT code", "energy_above_hull_meV_per_atom": 49, "magnetic_order": "antiferromagnetic"}, "notes_on_the_results": {"notes": ["Within 1.5 eV of the Fermi level the density of states, per eV and atom and averaged over about 0.1 eV, is highest (1.96) at −1.35 eV. It stays above half of that from −2.63 to −0.78 eV, which reaches beyond those 1.5 eV. Within 1.5 eV of the Fermi level it is lowest (0.22) at the upper end of that range.", "The remaining notes are on the crystal's structure and ground state.", "Only some starts reach its moments, and DFT often gives such a metal moments that the real one lacks, so this one's may not be real."]}, "run_times": {"this_property": ["Our DFT code, r²SCAN single point with density of states (5 atoms, 9×9×9 k-mesh, 17×17×17 k-mesh for the density of states, spin-polarised): 27 s on 16 vCPUs (AMD EPYC)."]}}